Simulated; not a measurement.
{"formula": "MgGa", "space_group": "Pmma", "property": "electric field gradients and quadrupole couplings", "method": {"name": "r²SCAN", "program": "dft", "known_error": "In our tests on 74 crystals, 83 quadrupole couplings of various elements lay typically 10% from the measured ones, and within 25% four times in five, though small ones can be far off."}, "notes": ["The gradients are for atoms at rest. Vzz is the tensor's principal value of largest size. A coupling is the size of eQVzz/h, for the isotope's tabulated quadrupole moment Q (Stone, IAEA, INDC(NDS)-0833, 2021)."], "caution": "Some of these results are doubtful; see the notes after them.", "values": {"sites": {"Mg": {"Vzz_1e21_V_per_m2": 0.28, "asymmetry": 0.8, "isotope": "25Mg", "quadrupole_coupling_size_MHz": 1.34, "highest_NQR_line_MHz": 0.367}, "Ga": {"Vzz_1e21_V_per_m2": -1.84, "asymmetry": 0.22, "Vzz_axis": "along c", "isotope": "69Ga", "quadrupole_coupling_size_MHz": 7.61, "highest_NQR_line_MHz": 3.84}}}, "structure": {"cell": {"a": 4.896, "b": 3.069, "c": 4.945}, "sites": [["Mg", "2e", 0.25, 0, 0.197], ["Ga", "2f", 0.25, 0.5, 0.6906]], "relaxed_in": "r²SCAN", "starting_structure": "a calculated one from the Materials Project"}, "ground_state": {"method": "r²SCAN", "program": "dft", "energy_above_hull_meV_per_atom": 58, "magnetic_order": "none"}, "notes_on_the_results": {"notes": ["At Ga, a coarser mesh of k-points changes the gradient by 6%.", "By Löwdin's projections, Ga's p orbital along the axis of Vzz holds 1.01 electrons, and the two across it 0.89 each on average. These counts move charge from anions to cations, so they compare only between sites with like neighbours, and to about 0.03 electron. In our tests an imbalance of under 0.2 electron followed the gradient poorly.", "At Mg, a coarser mesh of k-points may change the gradient by up to a quarter, or by 0.04 × 10²¹ V/m² where it is small.", "Where the asymmetry is near 1, Vzz's sign and axis say little.", "The remaining notes are on the crystal's structure and ground state.", "The crystal lies 58 meV per atom above another structure of this formula, one built by analogy with a form of CaGa, in space group Cmcm.", "Another structure of this formula, one from the Materials Project in space group I4_1/a, lies 50 meV per atom below the crystal."]}, "run_times": {"this_property": ["r²SCAN single point with electric field gradients, 2 runs (4 atoms): 12 s (5,184 k-points) and 19 s (13,312 k-points) on 16 vCPUs (Intel Xeon).", "r²SCAN single point (4 atoms, 2,800 k-points): 44 s on 4 vCPUs (Intel Xeon).", "Together these used 11 vCPU-minutes."]}}